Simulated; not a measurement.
{"formula": "AgVTeO6", "space_group": "P-31c", "property": "band gap", "method": {"name": "HSE06, without phonons or spin–orbit coupling, but for the values that name the coupling", "program": "dft", "known_error": "In our tests on nine compounds of Cu with an early transition metal, HSE06 was usually too wide, by 0.3 eV on average, and in two such oxides of Ag it was within 0.25."}, "notes": ["The change that spin–orbit coupling makes to the gap is from HSE06 made self-consistent with it."], "structure": {"cell": {"a": 5.098, "c": 10.062}, "sites": [["Ag", "2b", 0, 0, 0], ["V", "2c", "1/3", "2/3", 0.25], ["Te", "2d", "2/3", "1/3", 0.25], ["O", "12i", 0.0067, 0.3863, 0.1445]], "relaxed_in": "r²SCAN", "starting_structure": "a calculated one from the Alexandria database"}, "values": {"band_gap_eV": 1.1, "gap_type": "indirect", "valence_top_at": "M", "conduction_bottom_at": "Γ", "least_direct_gap_eV": 1.37, "least_direct_gap_at": "Γ", "band_gap_with_spin_orbit_eV": 1.08, "least_direct_gap_with_spin_orbit_eV": 1.33}, "ground_state": {"method": "r²SCAN", "program": "dft", "energy_above_hull_meV_per_atom": 36, "band_gap_eV": 0.16, "band_gap_with_spin_orbit_eV": 0.15, "magnetic_order": "none"}, "notes_on_the_results": {"notes": ["The coupling changes the ground state's gap, and its direct gaps on average, by so little that the bands are taken not to be inverted by it."]}, "run_times": {"this_property": ["HSE06 single point with band energies (18 atoms, 75 k-points, bands at 3 k-points): 26 s on 16 vCPUs (Intel Xeon 6975P-C).", "HSE06+SOC single point with band energies (18 atoms, 75 k-points, bands at 1 k-point): 3.2 min on 32 vCPUs (AMD EPYC).", "Together these used 1.8 vCPU-hours."]}}